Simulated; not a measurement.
{"formula": "Na3LaS3", "space_group": "R-3", "property": "band gap", "method": {"name": "HSE06, without phonons or spin–orbit coupling, but for the values that name the coupling", "program": "dft", "known_error": "In our tests on crystals other than halides to which it gave 4 to 6 eV, HSE06 missed 14 measured band gaps by 0.4 eV on average, nearly always too narrow, and 28 edges of absorption by as much, either way."}, "structure": {"cell": {"a": 7.763, "c": 20.487}, "sites": [["Na", "18f", 0.0123, 0.2865, 0.1169], ["La", "6c", 0, 0, 0.3336], ["S", "18f", 0.0077, 0.3813, 0.9208]], "relaxed_in": "r²SCAN+rVV10", "starting_structure": "a calculated one from the Alexandria database"}, "values": {"band_gap_eV": 4.12, "gap_type": "direct", "valence_top_at": "Γ", "conduction_bottom_at": "Γ", "least_direct_gap_eV": 4.12, "band_gap_with_spin_orbit_eV": 4.11}, "ground_state": {"method": "r²SCAN+rVV10", "program": "dft", "energy_above_hull_meV_per_atom": 64, "band_gap_eV": 3.58, "magnetic_order": "none"}, "notes_on_the_results": {"notes": ["The gap with spin–orbit coupling is HSE06's, less the 0.01 eV that the coupling takes from the gap in r²SCAN on this structure."]}, "run_times": {"this_property": ["HSE06 single point with band energies (14 atoms, 16 k-points, bands at 3 k-points): 15 s on 16 vCPUs (Intel Xeon).", "r²SCAN single point, 2 runs (14 atoms): 11 s (3×3×3 k-mesh) and 25 s (5×5×5 k-mesh) on 4 vCPUs (Intel Xeon).", "r²SCAN single point with band energies, 2 runs (14 atoms, 3×3×3 k-mesh): 7 s (bands at 53 k-points) and 7 s (bands at 57 k-points) on 16 vCPUs (Intel Xeon).", "r²SCAN single point with band energies (14 atoms, 3×3×3 k-mesh, bands at 21 k-points): 14 s on 4 vCPUs (Intel Xeon).", "r²SCAN+SOC single point with band energies (14 atoms, 3×3×3 k-mesh, with a search for the band edges over many further k-points): 12 s on 16 vCPUs (Intel Xeon).", "Together these used 14 vCPU-minutes.", "Of these, the runs added for a study of the band edges with spin–orbit coupling (methods run: r²SCAN, r²SCAN+SOC) used 10 vCPU-minutes.", "A calculation may also rest on runs that weren't added for it."]}}